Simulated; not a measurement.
{"series": "Selective deposition: each inhibitor on bare NiSi(010), in the setting Pnma, whose b is the shortest axis", "what_changes": "the inhibitor", "about": "These values are gathered from the members' own records, and the series may have further members that aren't given here. A pair of members is compared in the methods that have both. The methods disagree on it if two put it in opposite orders, each by more than any stated margin, and it's otherwise too close to tell if one is within that margin. Signs are counted likewise. A percentage is null where the mean size is within the margin. Agreement between methods doesn't show that they're right.", "quantities": [{"quantity": "the whole molecule's adsorption energy, in eV", "methods_and_checks": ["Plane-wave PAW DFT on slabs in the DFT code. Learned potentials proposed the structures, r²SCAN+rVV10 converged them, and any other method is a single point on those. Energies have no zero-point terms. The fastest of the searched reactions is taken for each member, by transition-state theory at 250 °C and 10 Pa, so its sort can change along the series. No rate can exceed the gas's collisions with a site. A star marks what is bound to the surface, and an amorphous face is one small patch, whose sites may not be typical. A product can fall back until its by-product leaves, or until a further step uses it up, which is assumed to take a second. An H atom that splits off an arriving molecule on a metal is assumed not to return. This method's transition states missed our check against measurements: r²SCAN+rVV10 put 18 of 19, mostly of small molecules on silicon and metals, lower against the gas than experiments do, and was off by 0.38 eV on average (76% of their mean size, or 3.7 decades in a rate at 250 °C), and rev-vdW-DF2 by 0.30 eV (59%). A second check judged r²SCAN+rVV10's mean errors by pass marks that we fixed beforehand. Its measurements are mostly of small molecules, and its desorptions mostly of weakly bound ones, near 200 K. The 55 free-energy barriers to desorption from metals were 22% off, mostly too high, which passes, but is no better than guessing one value for all (rev-vdW-DF2 was 30% off, mostly too low, and misses). Without Au and Ag r²SCAN+rVV10's error is 32%, which would miss. The 31 on bare oxides and graphite were 18% off, which passes (rev-vdW-DF2 was 29% off, and misses). The 20 prefactors of desorption were 1.5 decades off, mostly too high, which only just passes, but is no better than guessing one value for all. The 16 free-energy barriers to a first reaction on metals were 26% off, mostly too low, which misses (rev-vdW-DF2 was 26% off, mostly too low, and misses). The 14 free-energy barriers to a layer's decomposition on metals were 51% off, mostly too high, which misses, and is no better than guessing one value for all (rev-vdW-DF2 was 50% off, and misses). The worst was four times too high, in a perfect layer that left its fragments no free site, and 3 more layers gave no value. The 10 chances that a precursor reacts at a collision were 4.2 decades off, too high in 8, which misses, and is no better than guessing one value for all (rev-vdW-DF2 was 4.0 decades off, too high in 8, and misses). About half of those references are our estimates from the dose that saturates a face, whereas the calculation is for its best site. The 12 chances that H₂ or CH₄ reacts at a collision with a metal were 1.6 decades off, too high in 12, which passes (rev-vdW-DF2 was 1.0 decades off, too high in 10, and passes). The 43 full layers' densities were 27% off, which misses. On metals the outcome was right for 42 of 43 molecules that react on heating, and 18 of 27 that leave whole, which misses. Another 5 of its slowest cases hadn't ended. No rate was checked for a precursor of Mo, Ru or Hf, on a native oxide, or for any precursor on a layer. These are calculated steps on ideal slabs, and no forecast of whether or where a film grows, even where the methods agree. A rule that we built on such steps called 22 of 50 published cases of selective deposition rightly (44%), where always saying “no selectivity” gets 25."], "members": [{"member": "BuSH [butanethiol]", "r²SCAN+rVV10": -1.36, "rev-vdW-DF2": -1.17, "optB88-vdW": -1.2}, {"member": "SiMe₃(NMe₂) [(dimethylamino)trimethylsilane]", "r²SCAN+rVV10": -1.54, "rev-vdW-DF2": -1.28, "optB88-vdW": -1.33}, {"member": "aniline", "r²SCAN+rVV10": -2.29, "rev-vdW-DF2": -1.93, "optB88-vdW": -1.82}], "agreement": {"margin": 0.03, "all methods": {"on_each_member's_sign": {"agree": 3, "disagree": 0}, "on_each_pair's_order": {"agree": 3, "disagree": 0}}, "rev-vdW-DF2 against r²SCAN+rVV10": {"on_each_member's_sign": {"agree": 3, "disagree": 0}, "on_each_pair's_order": {"agree": 3, "disagree": 0}, "mean_difference": 0.27, "mean_absolute_difference_as_percent_of_the_mean_size": 15.6, "mean_absolute_difference_in_changes_between_members_as_percent_of_their_mean_size": 18.3}, "optB88-vdW against r²SCAN+rVV10": {"on_each_member's_sign": {"agree": 3, "disagree": 0}, "on_each_pair's_order": {"agree": 3, "disagree": 0}, "mean_difference": 0.28, "mean_absolute_difference_as_percent_of_the_mean_size": 16.2, "mean_absolute_difference_in_changes_between_members_as_percent_of_their_mean_size": 33.3}}}, {"quantity": "the energy of the fastest reaction's top, from the reactants, in eV", "methods_and_checks": ["Plane-wave PAW DFT on slabs in the DFT code. Learned potentials proposed the structures, r²SCAN+rVV10 converged them, and any other method is a single point on those. Energies have no zero-point terms. The fastest of the searched reactions is taken for each member, by transition-state theory at 250 °C and 10 Pa, so its sort can change along the series. No rate can exceed the gas's collisions with a site. A star marks what is bound to the surface, and an amorphous face is one small patch, whose sites may not be typical. A product can fall back until its by-product leaves, or until a further step uses it up, which is assumed to take a second. An H atom that splits off an arriving molecule on a metal is assumed not to return. This method's transition states missed our check against measurements: r²SCAN+rVV10 put 18 of 19, mostly of small molecules on silicon and metals, lower against the gas than experiments do, and was off by 0.38 eV on average (76% of their mean size, or 3.7 decades in a rate at 250 °C), and rev-vdW-DF2 by 0.30 eV (59%). A second check judged r²SCAN+rVV10's mean errors by pass marks that we fixed beforehand. Its measurements are mostly of small molecules, and its desorptions mostly of weakly bound ones, near 200 K. The 55 free-energy barriers to desorption from metals were 22% off, mostly too high, which passes, but is no better than guessing one value for all (rev-vdW-DF2 was 30% off, mostly too low, and misses). Without Au and Ag r²SCAN+rVV10's error is 32%, which would miss. The 31 on bare oxides and graphite were 18% off, which passes (rev-vdW-DF2 was 29% off, and misses). The 20 prefactors of desorption were 1.5 decades off, mostly too high, which only just passes, but is no better than guessing one value for all. The 16 free-energy barriers to a first reaction on metals were 26% off, mostly too low, which misses (rev-vdW-DF2 was 26% off, mostly too low, and misses). The 14 free-energy barriers to a layer's decomposition on metals were 51% off, mostly too high, which misses, and is no better than guessing one value for all (rev-vdW-DF2 was 50% off, and misses). The worst was four times too high, in a perfect layer that left its fragments no free site, and 3 more layers gave no value. The 10 chances that a precursor reacts at a collision were 4.2 decades off, too high in 8, which misses, and is no better than guessing one value for all (rev-vdW-DF2 was 4.0 decades off, too high in 8, and misses). About half of those references are our estimates from the dose that saturates a face, whereas the calculation is for its best site. The 12 chances that H₂ or CH₄ reacts at a collision with a metal were 1.6 decades off, too high in 12, which passes (rev-vdW-DF2 was 1.0 decades off, too high in 10, and passes). The 43 full layers' densities were 27% off, which misses. On metals the outcome was right for 42 of 43 molecules that react on heating, and 18 of 27 that leave whole, which misses. Another 5 of its slowest cases hadn't ended. No rate was checked for a precursor of Mo, Ru or Hf, on a native oxide, or for any precursor on a layer. These are calculated steps on ideal slabs, and no forecast of whether or where a film grows, even where the methods agree. A rule that we built on such steps called 22 of 50 published cases of selective deposition rightly (44%), where always saying “no selectivity” gets 25."], "members": [{"member": "BuSH [butanethiol]", "note": "BuSH → SBu* + H*, by S–H scission.", "r²SCAN+rVV10": -1.28, "rev-vdW-DF2": -1.13, "optB88-vdW": -1.18}, {"member": "SiMe₃(NMe₂) [(dimethylamino)trimethylsilane]", "note": "SiMe₃(NMe₂) → C₅H₁₄NSi* + H*, by C–H scission.", "r²SCAN+rVV10": -0.52, "rev-vdW-DF2": -0.23, "optB88-vdW": -0.16}, {"member": "aniline", "note": "aniline → NHPh* + H*, by N–H scission.", "r²SCAN+rVV10": -1.29, "rev-vdW-DF2": -0.98, "optB88-vdW": -0.88}], "agreement": {"margin": 0.03, "all methods": {"on_each_member's_sign": {"agree": 3, "disagree": 0}, "on_each_pair's_order": {"agree": 2, "disagree": 0, "too_close_to_tell": 1}}, "rev-vdW-DF2 against r²SCAN+rVV10": {"on_each_member's_sign": {"agree": 3, "disagree": 0}, "on_each_pair's_order": {"agree": 2, "disagree": 0, "too_close_to_tell": 1}, "mean_difference": 0.25, "mean_absolute_difference_as_percent_of_the_mean_size": 24.3, "mean_absolute_difference_in_changes_between_members_as_percent_of_their_mean_size": 20.8}, "optB88-vdW against r²SCAN+rVV10": {"on_each_member's_sign": {"agree": 3, "disagree": 0}, "on_each_pair's_order": {"agree": 2, "disagree": 0, "too_close_to_tell": 1}, "mean_difference": 0.29, "mean_absolute_difference_as_percent_of_the_mean_size": 28.2, "mean_absolute_difference_in_changes_between_members_as_percent_of_their_mean_size": 40.3}}}, {"quantity": "the fastest reaction's barrier from the bound molecule, in eV", "methods_and_checks": ["Plane-wave PAW DFT on slabs in the DFT code. Learned potentials proposed the structures, r²SCAN+rVV10 converged them, and any other method is a single point on those. Energies have no zero-point terms. The fastest of the searched reactions is taken for each member, by transition-state theory at 250 °C and 10 Pa, so its sort can change along the series. No rate can exceed the gas's collisions with a site. A star marks what is bound to the surface, and an amorphous face is one small patch, whose sites may not be typical. A product can fall back until its by-product leaves, or until a further step uses it up, which is assumed to take a second. An H atom that splits off an arriving molecule on a metal is assumed not to return. This method's transition states missed our check against measurements: r²SCAN+rVV10 put 18 of 19, mostly of small molecules on silicon and metals, lower against the gas than experiments do, and was off by 0.38 eV on average (76% of their mean size, or 3.7 decades in a rate at 250 °C), and rev-vdW-DF2 by 0.30 eV (59%). A second check judged r²SCAN+rVV10's mean errors by pass marks that we fixed beforehand. Its measurements are mostly of small molecules, and its desorptions mostly of weakly bound ones, near 200 K. The 55 free-energy barriers to desorption from metals were 22% off, mostly too high, which passes, but is no better than guessing one value for all (rev-vdW-DF2 was 30% off, mostly too low, and misses). Without Au and Ag r²SCAN+rVV10's error is 32%, which would miss. The 31 on bare oxides and graphite were 18% off, which passes (rev-vdW-DF2 was 29% off, and misses). The 20 prefactors of desorption were 1.5 decades off, mostly too high, which only just passes, but is no better than guessing one value for all. The 16 free-energy barriers to a first reaction on metals were 26% off, mostly too low, which misses (rev-vdW-DF2 was 26% off, mostly too low, and misses). The 14 free-energy barriers to a layer's decomposition on metals were 51% off, mostly too high, which misses, and is no better than guessing one value for all (rev-vdW-DF2 was 50% off, and misses). The worst was four times too high, in a perfect layer that left its fragments no free site, and 3 more layers gave no value. The 10 chances that a precursor reacts at a collision were 4.2 decades off, too high in 8, which misses, and is no better than guessing one value for all (rev-vdW-DF2 was 4.0 decades off, too high in 8, and misses). About half of those references are our estimates from the dose that saturates a face, whereas the calculation is for its best site. The 12 chances that H₂ or CH₄ reacts at a collision with a metal were 1.6 decades off, too high in 12, which passes (rev-vdW-DF2 was 1.0 decades off, too high in 10, and passes). The 43 full layers' densities were 27% off, which misses. On metals the outcome was right for 42 of 43 molecules that react on heating, and 18 of 27 that leave whole, which misses. Another 5 of its slowest cases hadn't ended. No rate was checked for a precursor of Mo, Ru or Hf, on a native oxide, or for any precursor on a layer. These are calculated steps on ideal slabs, and no forecast of whether or where a film grows, even where the methods agree. A rule that we built on such steps called 22 of 50 published cases of selective deposition rightly (44%), where always saying “no selectivity” gets 25."], "members": [{"member": "BuSH [butanethiol]", "note": "BuSH → SBu* + H*, by S–H scission.", "r²SCAN+rVV10": 0.08, "rev-vdW-DF2": 0.04, "optB88-vdW": 0.03}, {"member": "SiMe₃(NMe₂) [(dimethylamino)trimethylsilane]", "note": "SiMe₃(NMe₂) → C₅H₁₄NSi* + H*, by C–H scission.", "r²SCAN+rVV10": 1.02, "rev-vdW-DF2": 1.06, "optB88-vdW": 1.17}, {"member": "aniline", "note": "aniline → NHPh* + H*, by N–H scission.", "r²SCAN+rVV10": 1.0, "rev-vdW-DF2": 0.94, "optB88-vdW": 0.94}], "agreement": {"margin": 0.03, "all methods": {"on_each_member's_sign": {"agree": 2, "disagree": 0, "too_close_to_tell": 1}, "on_each_pair's_order": {"agree": 2, "disagree": 0, "too_close_to_tell": 1}}, "rev-vdW-DF2 against r²SCAN+rVV10": {"on_each_member's_sign": {"agree": 3, "disagree": 0}, "on_each_pair's_order": {"agree": 2, "disagree": 0, "too_close_to_tell": 1}, "mean_difference": -0.02, "mean_absolute_difference_as_percent_of_the_mean_size": 6.7, "mean_absolute_difference_in_changes_between_members_as_percent_of_their_mean_size": 10.6}, "optB88-vdW against r²SCAN+rVV10": {"on_each_member's_sign": {"agree": 2, "disagree": 0, "too_close_to_tell": 1}, "on_each_pair's_order": {"agree": 2, "disagree": 0, "too_close_to_tell": 1}, "mean_difference": 0.0133, "mean_absolute_difference_as_percent_of_the_mean_size": 12.4, "mean_absolute_difference_in_changes_between_members_as_percent_of_their_mean_size": 22.3}}}, {"quantity": "the fastest reaction's effective free-energy barrier G at 250 °C and 10 Pa, in eV, such that its rate for a site is (kT/h) exp(−G/kT)", "methods_and_checks": ["Plane-wave PAW DFT on slabs in the DFT code. Learned potentials proposed the structures, r²SCAN+rVV10 converged them, and any other method is a single point on those. Energies have no zero-point terms. The fastest of the searched reactions is taken for each member, by transition-state theory at 250 °C and 10 Pa, so its sort can change along the series. No rate can exceed the gas's collisions with a site. A star marks what is bound to the surface, and an amorphous face is one small patch, whose sites may not be typical. A product can fall back until its by-product leaves, or until a further step uses it up, which is assumed to take a second. An H atom that splits off an arriving molecule on a metal is assumed not to return. This method's transition states missed our check against measurements: r²SCAN+rVV10 put 18 of 19, mostly of small molecules on silicon and metals, lower against the gas than experiments do, and was off by 0.38 eV on average (76% of their mean size, or 3.7 decades in a rate at 250 °C), and rev-vdW-DF2 by 0.30 eV (59%). A second check judged r²SCAN+rVV10's mean errors by pass marks that we fixed beforehand. Its measurements are mostly of small molecules, and its desorptions mostly of weakly bound ones, near 200 K. The 55 free-energy barriers to desorption from metals were 22% off, mostly too high, which passes, but is no better than guessing one value for all (rev-vdW-DF2 was 30% off, mostly too low, and misses). Without Au and Ag r²SCAN+rVV10's error is 32%, which would miss. The 31 on bare oxides and graphite were 18% off, which passes (rev-vdW-DF2 was 29% off, and misses). The 20 prefactors of desorption were 1.5 decades off, mostly too high, which only just passes, but is no better than guessing one value for all. The 16 free-energy barriers to a first reaction on metals were 26% off, mostly too low, which misses (rev-vdW-DF2 was 26% off, mostly too low, and misses). The 14 free-energy barriers to a layer's decomposition on metals were 51% off, mostly too high, which misses, and is no better than guessing one value for all (rev-vdW-DF2 was 50% off, and misses). The worst was four times too high, in a perfect layer that left its fragments no free site, and 3 more layers gave no value. The 10 chances that a precursor reacts at a collision were 4.2 decades off, too high in 8, which misses, and is no better than guessing one value for all (rev-vdW-DF2 was 4.0 decades off, too high in 8, and misses). About half of those references are our estimates from the dose that saturates a face, whereas the calculation is for its best site. The 12 chances that H₂ or CH₄ reacts at a collision with a metal were 1.6 decades off, too high in 12, which passes (rev-vdW-DF2 was 1.0 decades off, too high in 10, and passes). The 43 full layers' densities were 27% off, which misses. On metals the outcome was right for 42 of 43 molecules that react on heating, and 18 of 27 that leave whole, which misses. Another 5 of its slowest cases hadn't ended. No rate was checked for a precursor of Mo, Ru or Hf, on a native oxide, or for any precursor on a layer. These are calculated steps on ideal slabs, and no forecast of whether or where a film grows, even where the methods agree. A rule that we built on such steps called 22 of 50 published cases of selective deposition rightly (44%), where always saying “no selectivity” gets 25."], "members": [{"member": "BuSH [butanethiol]", "note": "BuSH → SBu* + H*, by S–H scission. In r²SCAN+rVV10 that rate is 10^4.4 s⁻¹.", "r²SCAN+rVV10": 0.9, "rev-vdW-DF2": 0.9, "optB88-vdW": 0.9}, {"member": "SiMe₃(NMe₂) [(dimethylamino)trimethylsilane]", "note": "SiMe₃(NMe₂) → C₅H₁₄NSi* + H*, by C–H scission. In r²SCAN+rVV10 that rate is 10^2.6 s⁻¹.", "r²SCAN+rVV10": 1.08, "rev-vdW-DF2": 1.37, "optB88-vdW": 1.43}, {"member": "aniline", "note": "aniline → NHPh* + H*, by N–H scission. In r²SCAN+rVV10 that rate is 10^4.3 s⁻¹. By r²SCAN+rVV10 at 250 °C its H could return within a second, so its rate holds only if that H is carried off. Even unreacted, the molecule stays bound for over a second.", "r²SCAN+rVV10": 0.91, "rev-vdW-DF2": 0.9, "optB88-vdW": 0.9}], "agreement": {"margin": 0.05, "all methods": {"on_each_member's_sign": {"agree": 3, "disagree": 0}, "on_each_pair's_order": {"agree": 2, "disagree": 0, "too_close_to_tell": 1}}, "rev-vdW-DF2 against r²SCAN+rVV10": {"on_each_member's_sign": {"agree": 3, "disagree": 0}, "on_each_pair's_order": {"agree": 2, "disagree": 0, "too_close_to_tell": 1}, "mean_difference": 0.0933, "mean_absolute_difference_as_percent_of_the_mean_size": 10.4, "mean_absolute_difference_in_changes_between_members_as_percent_of_their_mean_size": 166.7}, "optB88-vdW against r²SCAN+rVV10": {"on_each_member's_sign": {"agree": 3, "disagree": 0}, "on_each_pair's_order": {"agree": 2, "disagree": 0, "too_close_to_tell": 1}, "mean_difference": 0.113, "mean_absolute_difference_as_percent_of_the_mean_size": 12.5, "mean_absolute_difference_in_changes_between_members_as_percent_of_their_mean_size": 200.0}}}]}